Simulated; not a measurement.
{"subject": "Diffusion of one Pd adatom on bare TaC(100)", "series": ["Adatoms on bare TaC(100), in which the adatom changes", "Pd adatoms on bare faces of compounds and semiconductors, in which the substrate changes"], "substrate": "The cell has Ta₃₆C₃₆ and one adatom, in 9.45 × 9.45 Å at 90°, and is 22.2 Å high. The slab was cut from the bulk crystal, with 4 atomic layers. The lowest 2 are held at the bulk's places. Its lattice constants are r²SCAN+rVV10's. The clean slab was relaxed in each semilocal method, also from one random shake, which found nothing lower by over 0.02 eV.", "method": {"r²SCAN+rVV10": "Plane-wave PAW in the DFT code, with a cutoff of 450 eV (the middle of a smooth one), 4 × 4 k-points shifted off Γ, Gaussian smearing of 0.15 eV extrapolated to zero, and a dipole correction. Sites and saddles were run without spin, unless a test of each found a lower magnetic state. Each site and saddle is converged to 0.03 eV/Å on DFT's own forces, and each saddle's DFT curvature along its path is negative or nearly zero, unless a doubt says otherwise. Forces had an SCF tolerance of 1e-6 eV an atom, which is looser than the default. Each energy had the default, and the program's search for lower electronic states.", "rev-vdW-DF2": "Converged in the same way in the same cell, with a cutoff of 420 eV. Its points began at r²SCAN+rVV10's, and it had no search of its own for other sites or paths.", "RPBE": "Converged in the same way in the same cell, with a cutoff of 420 eV. Its points began at r²SCAN+rVV10's, and it had no search of its own for other sites or paths.", "search": "The learned potential PET-MAD-S v1.6.0, corrected to this case's 13 r²SCAN+rVV10 points, proposed the structures. From 6 unlike places it found 1 site and traced 1 path between sites. Exchange with the surface's atoms isn't covered. Every energy here is DFT's, but which sites a saddle joins, and the stability of each point in other directions, rest on that corrected potential.", "left_out": "The energies have no zero-point or thermal part, and no spin–orbit coupling. The cell is neutral, and the surface has no defects but those named."}, "known_errors": ["Against 87 measured barriers on flat faces, mostly of metals, r²SCAN+rVV10's median error is 26% (0.08 eV), more often too high than too low, which misses our mark of 20%. Between cases that share an adatom or a substrate and differ by over 0.1 eV, it has the right order in 169 of 186 pairs, with a mean error of 47% of the mean difference. The measurements have errors too, and those of different laboratories sometimes differ severalfold. Only 9 of them aren't on metals (Ge(001), Si(001), TiO2(110), graphene), and there the median error is 31% (0.09 eV), or 26% in PBEsol.", "Against 26 measured adsorption energies of metal atoms, nearly all on metals, r²SCAN+rVV10's median error is 26% (0.53 eV; always guessing the measured median gives 15%), and it binds too strongly in 21. That misses our mark of 10%.", "A harder search from other starts, begun on another potential, was made for 19 random cases of this sort (4 slower ones, on the less symmetric faces above all, had not ended, and may do worse). It changed 1 of 18 barriers by over 0.03 eV (+0.12 eV), and 3 more had a value in only one of the searches. Rearranged structures are only met by chance, and it met one over 0.1 eV below the usual search's lowest in 4 of those cases. In one its lowest site was 0.1 eV (3%) lower.", "Thicker or wider slabs of this sort weren't tried with an adatom."], "meanings": "An adsorption energy is from the clean slab and the free atom, and is negative where the atom binds. A barrier for hopping is the highest saddle on the lowest route that was found from the adatom's lowest site to a copy of it, less that site's energy. A structure counts as rearranged, and not as a site, if an atom of the slab has left its place, or if the adatom lies over 2 Å below where it would touch the slab from above (by covalent radii).", "energies_eV": {"barrier for hopping, in the easiest direction": {"r²SCAN+rVV10": 0.325, "rev-vdW-DF2": 0.356, "RPBE": 0.334}, "adsorption energy": {"r²SCAN+rVV10": -3.649, "rev-vdW-DF2": -3.45, "RPBE": -2.668}}, "agreement_between_methods": ["The barrier for hopping spans 0.031 eV among these 3 methods, or 9% of their mean size.", "The adsorption energy spans 0.981 eV among these 3 methods, or 30% of their mean size.", "They agree on the sign of each energy that more than one of them gives."], "rates_per_second": {"about": "At 25, 100, 250 and 400 °C, for crossing one copy of that saddle from the site that its barrier counts from, by transition-state theory with no tunnelling or recrossing. Every method takes r²SCAN+rVV10's prefactors, which treat the adatom alone, on a held slab, as a quantum harmonic oscillator. The prefactors haven't been checked against measurements, and an error of 0.1 eV in a barrier changes a rate 49-fold at 25 °C and 5.6-fold at 400 °C.", "hopping, in the easiest direction": {"prefactor": "4.3e11, 4.3e11, 4.3e11, 4.3e11 (from vibrations of 1.0, 1.0 and 6.0 THz at the site, and 2.9 and 4.7 THz across the saddle)", "r²SCAN+rVV10": "1.4e6, 1.8e7, 3.2e8, 1.6e9", "rev-vdW-DF2": "4.2e5, 6.7e6, 1.6e8, 9.3e8", "RPBE": "9.8e5, 1.3e7, 2.6e8, 1.4e9", "fastest_over_slowest": "3.3, 2.6, 2, 1.7"}}, "routes_in_r²SCAN+rVV10": {"barrier for hopping, in the easiest direction": "Routes of this height span the whole plane. On the corrected potential one of them has 1 move, of 3.1 Å, and advances by (0.0, 3.1) Å."}, "sites_and_saddles_in_r²SCAN+rVV10": {"lowest site": {"nearest_neighbours_A": "1 C at 1.97, 2 Ta at 2.91, 1 Ta at 3.11, 1 Ta at 3.12", "height_over_the_clean_slab's_outermost_atom_A": 1.83, "most_displaced_atom_of_the_slab": "C, by 0.13 Å", "adatom's_Bader_charge_e": -0.3, "adatom's_Hirshfeld_moment_muB": 0.0, "change_in_the_work_function_eV": -0.03, "atoms_around_the_adatom_A": "Pd 0.00 0.00 0.00; C 0.20 0.01 -1.96; Ta -1.42 -1.60 -1.97; Ta -1.42 1.62 -1.97; Ta 1.79 -1.59 -1.98; Ta 1.79 1.61 -1.99; C -2.97 0.01 -1.84; C 0.18 -3.15 -1.83; C 0.18 3.16 -1.83; C 3.34 0.01 -1.83; Ta 0.18 0.01 -4.14"}, "saddle of the hop": {"energy_over_the_lowest_site_eV": 0.325, "nearest_neighbours_A": "2 C at 2.45, 2 Ta at 2.59", "height_over_the_clean_slab's_outermost_atom_A": 1.86, "most_displaced_atom_of_the_slab": "Ta, by 0.08 Å", "adatom's_Bader_charge_e": -0.27, "adatom's_Hirshfeld_moment_muB": 0.0, "change_in_the_work_function_eV": 0.03, "adatom's_rough_share_of_the_motion_along_the_path": 0.93, "atoms_around_the_adatom_A": "Pd 0.00 0.00 0.00; C 1.61 0.00 -1.85; C -1.61 0.00 -1.85; Ta 0.00 -1.65 -2.00; Ta 0.00 1.65 -2.00; C 1.58 -3.16 -1.86; C -1.58 -3.16 -1.86; C 1.58 3.16 -1.86; C -1.58 3.16 -1.86; Ta 3.16 -1.57 -2.04; Ta 3.16 1.57 -2.04; Ta -3.16 -1.57 -2.04; Ta -3.16 1.57 -2.04"}}, "clean_surface": {"work_function_eV": {"r²SCAN+rVV10": 3.59, "rev-vdW-DF2": 3.88, "RPBE": 3.41}, "top_layer's_d_band_centre_from_the_Fermi_level_eV": {"r²SCAN+rVV10": {"Ta": 0.7}}}, "free_atom": {"moment_muB": {"r²SCAN+rVV10": 0.0, "rev-vdW-DF2": 0.0, "RPBE": 0.0}}, "run_times": ["r²SCAN+rVV10 relaxation of a clean slab (72 atoms): 499 s on 16 vCPUs (AMD EPYC).", "search for sites and paths on the learned potential PET-MAD-S v1.6.0 (73 atoms): 52 s on 8 vCPUs (Intel Xeon).", "r²SCAN+rVV10 single points that steer the search in the DFT code, 2 runs (73 atoms): 19 to 20 s each on one H100.", "search for sites and paths on the learned potential PET-MAD-S v1.6.0, corrected to the DFT points so far, 2 runs (73 atoms): 121 to 227 s each on 8 vCPUs (AMD EPYC, Intel Xeon).", "r²SCAN+rVV10 points that settle a minimum, and its search for lower states, in the DFT code (73 atoms): 48 s on one H100.", "r²SCAN+rVV10 points that settle a saddle, and its search for lower states, in the DFT code (73 atoms): 97 s on one H100.", "r²SCAN+rVV10 single point of a clean slab, with the search for lower states, in the DFT code (72 atoms): 606 s on 16 vCPUs (Intel Xeon).", "r²SCAN+rVV10 states of a free atom in the DFT code (1 atoms): 108 s on 8 vCPUs (AMD EPYC).", "r²SCAN+rVV10 single points for the adatom's vibrations in the DFT code, 2 runs (73 atoms): 25 to 36 s each on one H100.", "rev-vdW-DF2 relaxation of a clean slab, 2 runs (72 atoms): 44 to 298 s each on 16 vCPUs (AMD EPYC).", "rev-vdW-DF2 single point of a clean slab, with the search for lower states, in the DFT code (72 atoms): 289 s on 16 vCPUs (AMD EPYC).", "rev-vdW-DF2 states of a free atom in the DFT code (1 atoms): 28 s on 8 vCPUs (AMD EPYC).", "rev-vdW-DF2 points that settle a minimum, and its search for lower states, in the DFT code (73 atoms): 53 s on one H100.", "rev-vdW-DF2 points that settle a saddle, and its search for lower states, in the DFT code (73 atoms): 40 s on one H100.", "RPBE relaxation of a clean slab, 2 runs (72 atoms): 25 to 300 s each on 16 vCPUs (AMD EPYC).", "RPBE single point of a clean slab, with the search for lower states, in the DFT code (72 atoms): 260 s on 16 vCPUs (AMD EPYC).", "RPBE states of a free atom in the DFT code (1 atoms): 18 s on 8 vCPUs (AMD EPYC).", "RPBE points that settle a minimum, and its search for lower states, in the DFT code (73 atoms): 53 s on one H100.", "RPBE points that settle a saddle, and its search for lower states, in the DFT code (73 atoms): 34 s on one H100."]}